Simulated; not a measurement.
{"material": "amorphous Hf₆₇Zr₃₃ oxide", "family": "amorphous high-κ oxides", "design": {"base": "Hf", "second": "Zr", "second_percent": 33, "third": null, "third_percent": 0, "fourth": null, "fourth_percent": 0, "nitrogen": 0}, "nominal_atomic_percent": {"Hf": 22.33, "O": 66.67, "Zr": 11.0}, "method": "One cell of this glass, which learned potentials quenched from the melt and DFT then relaxed. One cell's values scatter about the glass's. Springs kept the hot anions from pairing. So fast a quench leaves more disorder than a real glass has, and the composition may really crystallise or unmix. VASP then calculated the cells in r²SCAN+rVV10 at one k-point, without spin. A cell counts as relaxed if no force is over 0.15 eV/Å. A learned potential proposes how the ions follow a strain or a field, and directions in which it slides are pinned. That can leave one cell's modulus a fifth too high. The moduli are Voigt's averages, an upper bound. Neighbours are counted within 1.32 times the cation's usual distance to its three nearest anions, and their means are over the cations. The mean bond length averages each kind of bond's median. The formation energy is from the elements' crystals and molecules, whose runs had their own cutoff and k-meshes, with no correction. The electrons' responses are plain r²SCAN's. The spectrum is of independent electrons on a finer mesh, with the empty bands raised by HSE06's shift. Tauc's line is fitted where α is 30,000 to 200,000 per cm, and no gap is given where it ends well below the cells' lowest transitions. The index is at 633 nm, from ε∞ in a finite field, with that spectrum's dispersion.", "check_against_measurements": {"summary": "Against measurements on dense films and bulk glasses of oxides and oxynitrides, this method's mean error, and its root-mean-square error in a change, were: density 1% low and 5% (45 cases); Young's modulus 18% low and 21% (29 cases); index 1% high and 3% (34 cases); dielectric constant κ 3% low and 37% (76 cases); Tauc gap 13% low and 23% (31 cases, and 1 with no value). Over amorphous materials of all sorts, they were 1% high and 2% for 50 bond lengths, and 1% high and 13% for 53 coordination numbers. No formation energy or thermal conductivity was compared.", "properties": {"density": {"bar": "met", "least_change_taken_as_resolved": "12%"}, "Young's modulus": {"bar": "missed, with an error in a change of 21% (23% among films), against a bar of 11% and 64% for predicting no change", "least_change_taken_as_resolved": "26%"}, "refractive index": {"bar": "missed, with an error in a change of 4.1% among films, against a bar of 3.5% and 19% for predicting no change", "least_change_taken_as_resolved": "7%"}, "dielectric constant κ": {"bar": "missed, with an error in a change of 37% (45% among films), against a bar of 15% and 90% for predicting no change", "least_change_taken_as_resolved": "57%"}, "Tauc gap": {"bar": "missed, with an error in a change of 23%, against a bar of 9% and 39% for predicting no change", "least_change_taken_as_resolved": "26%"}, "mean bond length": {"bar": "missed, with an error in a change of 2.7% among films, against a bar of 2% and 22% for predicting no change", "least_change_taken_as_resolved": "4%"}, "mean coordination number": {"bar": "missed, with an error in a change of 13% (15% among films), against a bar of 10% and 69% for predicting no change", "least_change_taken_as_resolved": "17%"}}}, "known_limit": "In the comparison with measurements, five of nine films with much La or Zr had a calculated κ of 1.6 to 1.8 times the measured one, though two of LaLuO₃ had a third too little. So a rise in κ that comes from adding either may not be real.", "atoms_in_the_cell": {"Hf": 23, "O": 68, "Zr": 11}, "density_g_per_cm3": 8.117, "youngs_modulus_gpa": 145.441, "mean_coordination": 6.382, "mean_bond_length_angstrom": 2.115, "formation_energy_ev_per_atom": -3.709, "static_dielectric_constant": 19.624, "refractive_index": 2.121, "tauc_gap_ev": 5.457, "bulk_modulus_gpa": 135.863, "shear_modulus_gpa": 55.025, "electronic_dielectric_constant": 4.362, "hse06_gap_between_levels_at_gamma_ev": 5.276, "failures": [], "structure_from_the_learned_potential": {"cubic_cell_side_angstrom": 10.845, "positions_angstrom": {"Hf": [[9.896, 7.956, 3.517], [7.797, 6.342, 0.792], [4.655, 6.365, 9.002], [1.498, 2.732, 2.202], [9.513, 1.122, 8.82], [2.138, 4.516, 6.458], [4.366, 3.695, 3.67], [4.473, 3.331, 0.481], [5.868, 5.081, 5.928], [2.351, 6.059, 3.474], [9.321, 3.485, 0.475], [5.469, 7.654, 3.765], [7.705, 4.055, 8.341], [4.537, 0.387, 2.227], [6.26, 1.07, 9.737], [2.171, 8.876, 1.898], [2.435, 7.529, 6.95], [1.947, 5.286, 0.325], [5.318, 8.528, 0.581], [7.977, 8.257, 6.0], [2.731, 10.407, 5.19], [7.53, 1.154, 6.553], [10.441, 6.802, 8.667]], "O": [[0.39, 1.768, 3.474], [6.333, 2.62, 7.218], [0.622, 6.1, 6.875], [0.325, 4.133, 1.293], [1.049, 0.514, 5.771], [0.581, 0.282, 8.649], [3.527, 7.731, 2.975], [4.013, 5.264, 10.592], [7.727, 0.157, 8.401], [7.465, 8.419, 3.946], [8.871, 10.149, 2.376], [3.087, 0.669, 9.512], [2.406, 2.923, 7.898], [1.797, 6.913, 1.41], [5.974, 5.197, 8.043], [8.314, 1.343, 4.634], [5.292, 0.373, 8.06], [1.107, 9.463, 0.19], [7.736, 4.695, 6.275], [3.68, 9.85, 0.83], [6.425, 7.31, 10.159], [9.364, 8.53, 7.67], [4.466, 9.094, 5.069], [5.664, 3.715, 2.03], [9.312, 10.449, 10.305], [4.79, 5.646, 4.027], [0.622, 5.663, 9.828], [8.127, 4.808, 10.241], [9.272, 3.662, 4.377], [6.185, 1.167, 3.145], [6.45, 9.93, 10.521], [0.354, 3.534, 6.152], [10.488, 2.661, 9.743], [2.768, 6.28, 5.452], [6.307, 7.022, 5.576], [4.437, 7.583, 7.392], [2.301, 4.036, 4.322], [2.849, 10.46, 3.207], [6.109, 7.059, 1.822], [1.453, 8.77, 5.577], [0.881, 1.286, 0.881], [4.146, 3.849, 6.128], [1.071, 8.346, 8.344], [3.996, 0.979, 5.825], [6.811, 8.514, 7.742], [5.201, 1.343, 0.597], [2.463, 3.164, 0.088], [3.828, 8.092, 9.963], [8.799, 2.04, 1.692], [3.495, 2.159, 2.489], [2.979, 4.588, 2.092], [5.685, 9.527, 2.494], [7.9, 2.299, 9.848], [0.391, 9.312, 2.658], [9.139, 6.809, 5.173], [6.89, 10.194, 5.768], [6.201, 3.521, 4.557], [8.239, 4.612, 1.897], [9.258, 5.364, 7.945], [9.036, 7.419, 10.088], [9.581, 0.495, 6.772], [3.057, 9.652, 7.388], [9.578, 9.346, 5.134], [5.085, 2.801, 9.447], [2.938, 5.733, 8.056], [0.492, 6.581, 3.741], [8.858, 2.605, 7.403], [9.055, 7.287, 1.9]], "Zr": [[0.06, 9.754, 6.743], [10.361, 1.933, 5.208], [10.393, 10.621, 1.164], [1.597, 1.972, 9.508], [7.934, 8.932, 9.364], [2.435, 9.654, 9.519], [9.707, 5.041, 5.882], [5.14, 9.458, 6.946], [4.3, 2.161, 7.434], [7.432, 10.453, 3.61], [7.658, 3.044, 3.149]]}}, "structure_relaxed_by_dft": {"cubic_cell_side_angstrom": 10.823, "positions_angstrom": {"Hf": [[9.887, 7.929, 3.516], [7.785, 6.325, 0.789], [4.652, 6.364, 8.994], [1.501, 2.745, 2.206], [9.499, 1.119, 8.788], [2.128, 4.493, 6.451], [4.362, 3.665, 3.692], [4.47, 3.332, 0.504], [5.839, 5.08, 5.933], [2.381, 6.046, 3.454], [9.305, 3.473, 0.467], [5.463, 7.631, 3.755], [7.681, 4.046, 8.323], [4.524, 0.386, 2.22], [6.253, 1.069, 9.724], [2.152, 8.868, 1.894], [2.427, 7.493, 6.933], [1.951, 5.283, 0.318], [5.29, 8.505, 0.588], [7.962, 8.236, 5.994], [2.725, 10.382, 5.18], [7.501, 1.157, 6.528], [10.408, 6.792, 8.644]], "O": [[0.369, 1.737, 3.438], [6.312, 2.62, 7.209], [0.629, 6.081, 6.864], [0.331, 4.131, 1.284], [1.044, 0.514, 5.753], [0.584, 0.276, 8.627], [3.538, 7.727, 2.951], [4.02, 5.254, 10.575], [7.708, 0.16, 8.38], [7.46, 8.392, 3.935], [8.819, 10.109, 2.34], [3.096, 0.684, 9.456], [2.395, 2.927, 7.896], [1.803, 6.901, 1.415], [5.952, 5.178, 8.04], [8.29, 1.328, 4.61], [5.288, 0.368, 8.044], [1.093, 9.477, 0.198], [7.711, 4.718, 6.277], [3.667, 9.839, 0.823], [6.392, 7.285, 10.141], [9.345, 8.51, 7.656], [4.451, 9.071, 5.052], [5.675, 3.702, 2.046], [9.293, 10.44, 10.285], [4.766, 5.629, 4.017], [0.62, 5.67, 9.81], [8.106, 4.798, 10.216], [9.238, 3.65, 4.373], [6.149, 1.175, 3.16], [6.426, 9.905, 10.505], [0.36, 3.513, 6.122], [10.462, 2.673, 9.697], [2.768, 6.249, 5.438], [6.294, 7.016, 5.566], [4.434, 7.553, 7.368], [2.294, 4.003, 4.298], [2.837, 10.444, 3.196], [6.111, 7.042, 1.826], [1.453, 8.749, 5.562], [0.901, 1.31, 0.858], [4.129, 3.83, 6.109], [1.067, 8.327, 8.324], [3.99, 0.98, 5.811], [6.796, 8.498, 7.734], [5.208, 1.347, 0.606], [2.468, 3.173, 0.095], [3.801, 8.079, 9.939], [8.801, 2.015, 1.681], [3.497, 2.162, 2.464], [2.995, 4.575, 2.082], [5.676, 9.506, 2.49], [7.89, 2.299, 9.823], [0.377, 9.312, 2.664], [9.127, 6.793, 5.164], [6.874, 10.162, 5.759], [6.206, 3.527, 4.571], [8.227, 4.591, 1.887], [9.255, 5.328, 7.94], [9.006, 7.398, 10.065], [9.548, 0.492, 6.751], [3.052, 9.63, 7.364], [9.556, 9.335, 5.117], [5.079, 2.79, 9.435], [2.933, 5.713, 8.049], [0.513, 6.566, 3.735], [8.828, 2.598, 7.364], [9.056, 7.256, 1.894]], "Zr": [[0.058, 9.733, 6.726], [10.333, 1.913, 5.186], [10.357, 10.639, 1.186], [1.588, 1.977, 9.521], [7.919, 8.932, 9.352], [2.412, 9.646, 9.488], [9.688, 5.02, 5.877], [5.13, 9.435, 6.927], [4.28, 2.151, 7.448], [7.409, 10.421, 3.599], [7.629, 3.036, 3.14]]}}, "run_times": ["melt and quench on the learned potential PET-MAD-S 1.6 (with VASP's single points, to correct its pressure), 6 runs (99 to 102 atoms): 6,567 to 11,478 s each on 4 vCPUs (AMD EPYC).", "r²SCAN+rVV10 relaxation in VASP, 6 runs (99 to 102 atoms): 400 to 1,282 s each on 16 vCPUs (AMD EPYC, Intel Xeon).", "r²SCAN response to a field in VASP, 4 runs (99 to 102 atoms): 1,386 to 2,286 s each on 16 vCPUs (AMD EPYC).", "r²SCAN+rVV10 force constants in VASP, 4 runs (99 to 102 atoms): 801 to 1,277 s each on 16 vCPUs (AMD EPYC).", "r²SCAN+rVV10 elastic constants in VASP, 6 runs (99 to 102 atoms): 949 to 1,501 s each on 16 vCPUs (AMD EPYC, Intel Xeon).", "HSE06 levels in VASP, 4 runs (99 to 102 atoms): 182 to 296 s each on 16 vCPUs (AMD EPYC, Intel Xeon).", "r²SCAN optical spectrum in VASP, 4 runs (99 to 102 atoms): 614 to 939 s each on 16 vCPUs (AMD EPYC)."]}